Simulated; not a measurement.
{"formula": "Cs2Hg2UBr6", "space_group": "C2/m", "property": "magnetic ground state among collinear orders", "method": {"name": "r²SCAN+rVV10", "program": "dft", "known_error": "On compounds of Ce, Yb and the actinides in our tests, it told rightly whether a magnet has a net moment or is an antiferromagnet in 29 of 41, and gave moments to 30 of 43 that have no magnetic order. Its competing phases and elements may have used any of our builds. Put on one zero, their energies agreed within 0.13 meV per atom in nine of ten, but about one magnetic run in fifty ended in another state."}, "notes": ["The moments are spins alone, and a site's is that within a sphere whose radius is about 0.4 of its atom's shortest bond.", "The values with spin–orbit coupling rest on a further run, with no atom moved and the spins started along c. All the others leave it out. A small change in an actinide's spin doesn't show that the coupling matters little.", "A partly filled 5f shell has several states in r²SCAN, and a calculation can end in one that is up to 0.1 eV per atom above the lowest, with another gap and another ranking of the magnetic orders.", "The moments on uranium are the spins alone, without the orbital moment, which opposes the spin and is usually as large or larger. The real moments on uranium, and their order, may be quite different, or they may vanish.", "r²SCAN puts the filled 5f levels of uranium too high and the empty ones too low, so the real gap may be much wider than r²SCAN's, as it was by 1.5 to 2 eV in our tests of three dioxides."], "caution": "Some of these results are doubtful; see the notes after them.", "structure": {"cell": {"a": 8.663, "b": 16.206, "c": 7.023, "beta": 120.89}, "sites": [["Cs", "4g", 0, 0.3254, 0], ["Hg", "4h", 0, 0.196, 0.5], ["U", "2a", 0, 0, 0], ["Br", "4i", 0.1922, 0, 0.7804], ["Br", "8j", 0.2391, 0.1218, 0.2717]], "relaxed_in": "r²SCAN+rVV10", "starting_structure": "a calculated one from the Alexandria database"}, "values": {"magnetic_order": "ferromagnetic", "kind_of_order_is_decided_in_this_method": false, "net_moment_μB_per_formula_unit": 2.0, "magnetisation_T": 0.055, "site_moments_μB": {"U": 1.97}, "with_spin_orbit": {"sizes_of_spin_moments_μB": {"U": 1.84}, "net_spin_moment_μB_per_formula_unit": 1.89}, "without_it_on_the_same_k_points": {"sizes_of_spin_moments_μB": {"U": 1.97}, "net_spin_moment_μB_per_formula_unit": 2.0}, "list_of_orders": [{"order": "spins opposed in none of the U–U pairs at 7.02 Å, none at 7.87 Å and all at 9.19 Å", "energy_meV_per_magnetic_atom": -0.3}, {"order": "spins opposed in all of the U–U pairs at 7.02 Å, none at 7.87 Å and half at 9.19 Å", "energy_meV_per_magnetic_atom": -0.1}, {"order": "spins opposed in none of the U–U pairs at 7.02 Å, all at 7.87 Å and half at 9.19 Å", "energy_meV_per_magnetic_atom": -0.1}, {"order": "spins opposed in all of the U–U pairs at 7.02 Å, all at 7.87 Å and all at 9.19 Å", "energy_meV_per_magnetic_atom": -0.1}, {"order": "parallel spins", "energy_meV_per_magnetic_atom": 0}]}, "ground_state": {"method": "r²SCAN+rVV10", "program": "dft", "energy_above_hull_meV_per_atom": 131}, "notes_on_the_results": {"notes": ["A run with spin–orbit coupling can settle in several states, so it was started both afresh and from the saved density of a run without the coupling. The start from the density gives the values with the coupling, since it ended 35 meV per uranium atom below the fresh start, which had a gap of 0.81 eV. These starts can't rule out a still lower state. Each run that read the density was on the DFT code, and its time includes a repeat of the run that saved it.", "By their coarse meshes of k-points, the list's energies can be several meV off.", "The crystal's relaxation moved far from the starting structure.", "The crystal's strongest bonds, judged by their lengths, formed layers before its relaxation, and now form a three-dimensional network.", "The magnetic order is undecided, since the lowest states are too close to rank with confidence. One of them has opposed spins and no net moment, and the values are for another. The spins lie 7.0 Å or more apart and hardly couple, so they would be paramagnetic at all but the lowest temperatures.", "No state is clearly lower than this one, of those found from 11 collinear starts. The list's distances and energies, per U, are from rougher runs with fewer k-points, on the structure relaxed from parallel spins. With the full k-points, and relaxed only where that promised a gain, the best other state lies 0.3 meV per U lower. That is so slight that parallel spins are shown by convention. The list leaves out further states, from 0.0 up."]}}